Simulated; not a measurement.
{"formula": "YScFe10", "space_group": "Pmmm", "property": "Bader charges", "method": {"name": "r²SCAN, with Bader's analysis of the density", "program": "our DFT code", "known_error": "In our tests on over 100 crystals, our DFT code's and VASP's mean charges of an element differed by 0.01 e in the median, and by about 0.3 e at most, in perchlorates, where our DFT code's match a calculation with all the electrons."}, "notes": ["Sites are numbered by element in the order of the structure's list, and are given only where an element's atoms differ by 0.05 e or more.", "A Bader charge is not an oxidation state: in a salt it's usually smaller, and in an alloy it also counts how the atoms share the space.", "Our own script averages the atoms' charges, and gives any maximum of the density on a bond between two like atoms of a non-metal or metalloid to those atoms.", "Electrons between the atoms, as in an electride, count as an atom's unless the density has a maximum there.", "The remaining notes are on the crystal's structure and ground state.", "r²SCAN puts the magnetic metals Cr, Fe and Co too low in energy beside many of their compounds, so one that has been made can seem unstable, most of all where that element is among its competing phases.", "r²SCAN can give a metal moments that are too large, or that the real one lacks, and can choose the wrong order."], "values": {"mean_charges_e": {"Y": 1.66, "Sc": 1.6, "Fe": -0.33}, "charges_of_unlike_sites_e": {"Fe1": -0.29, "Fe2": -0.28, "Fe3": -0.36, "Fe4": -0.41, "Fe5": -0.29}, "mean_basin_volumes_Å3": {"Y": 14.9, "Sc": 11.5, "Fe": 14.7}}, "structure": {"cell": {"a": 3.961, "b": 5.023, "c": 8.724}, "sites": [["Y", "1a", 0, 0, 0], ["Sc", "1g", 0, 0.5, 0.5], ["Fe", "1d", 0.5, 0, 0.5], ["Fe", "1f", 0.5, 0.5, 0], ["Fe", "2q", 0, 0, 0.3397], ["Fe", "2r", 0, 0.5, 0.1758], ["Fe", "4v", 0.5, 0.2516, 0.255]], "relaxed_in": "r²SCAN", "starting_structure": "a calculated one from the Alexandria database"}, "ground_state": {"method": "r²SCAN", "program": "our DFT code", "energy_above_hull_meV_per_atom": 59, "magnetic_order": "ferrimagnetic"}, "run_times": {"this_property": ["Our DFT code, r²SCAN single point with Bader charges (12 atoms, 504 k-points, spin-polarised): 44 s on 16 vCPUs (AMD EPYC)."]}}